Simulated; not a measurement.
{"material": "amorphous Zn₀.₈Ga₀.₂O₁.₁ on GaN", "family": "amorphous insulators on GaN and silicon carbide", "design": {"channel": "GaN", "host": "Zn", "guest": "Ga", "share": 0.2, "nitrogen": 0}, "what": "one periodic stack of amorphous Zn₀.₈Ga₀.₂O₁.₁ and GaN(0001), with two interfaces", "formula": "Ga134Zn56H18N120O86", "method": "Quenched from the melt with the learned potential PET-MAD, and partly relaxed in r²SCAN with the channel's inner planes held. The barriers use this stack's line-up, HSE06 edges for the channel, and dielectric-dependent PBE0 edges for the vibrating glass. The channel is two mirrored halves, whose backs are capped with hydrogen and face each other across a gap.", "check_against_measurements": {"summary": "Barriers for holes were compared with 18 photoemission values from three groups, mostly of simple oxides on GaN. A change of insulator within one group's values was 0.63 eV off, against 1.03 eV for predicting no change, but among the metal oxides alone it was hardly better than predicting no change. Barriers for electrons failed the same check (1.6 eV off, no better than no change), and oxynitrides, the interface's own dipole and the other properties are unchecked.", "properties": {"barrier for holes": {"bar": "missed, with an error in a change of 0.63 eV, where 0.5 was allowed and predicting no change gives 1.03", "least_change_taken_as_resolved": "0.65 eV"}}, "failed": {"barrier for electrons": "an error in a change of 1.63 eV, against a bar of 0.50 and 1.60 for predicting no change"}}, "known_limit": "Against 12 measured cases on GaN and SiC, ten of this method's conduction edges were within about 0.8 eV, as often high as low. MgO's was about 3 eV too low, and that of an oxide of Al and Ti 1.5 eV too high. So a change in the barrier for electrons between insulators was no better than predicting none.", "caveats": ["By our own rule, a cell is partly crystallised if its cations' strongest Bragg peak is over half a perfect crystal's. Glassy ones have 0.15 to 0.4 of it, and some lie between.", "The hybrid's gaps of these glasses can miss those of real films by about 2 eV either way. Silica's is 9.9 eV against a measured 8.9 (Afanas'ev and Stesmans, 2000), and MgO's barriers on GaN are 2.3 eV for holes and 0.1 for electrons, against a measured 1.2 and 2.8 (Supardan and colleagues, 2019)."], "against_photoemission": "This very pair wasn't compared. In the check's ZnO on GaN, the barrier for holes is 0.71 eV below one group's measured value. This design may miss by another amount.", "quench_ps": 15.3, "partly_crystallised": false, "strongest_bragg_peak_of_the_cations": 0.32, "barriers_ev": {"electrons": -0.556, "holes": 0.829}, "r2scan_gap_at_one_k_point_ev": 1.833, "largest_force_left_ev_angstrom": 0.055, "structure_from_learned_potential": {"lattice_angstrom": [[9.567, 5.524, 0.0], [-9.567, 5.524, 0.0], [0.0, 0.0, 49.011]], "sites_fractional": [["Ga", 0.0019, 0.5004, 0.5712], ["Ga", 0.1688, 0.8356, 0.5718], ["Ga", 0.0014, 0.9987, 0.5727], ["Ga", 0.1668, 0.3312, 0.572], ["Ga", 0.3329, 0.6646, 0.5707], ["Ga", 0.3391, 0.1686, 0.5734], ["Ga", 0.5014, 0.4975, 0.5728], ["Ga", 0.6657, 0.8316, 0.5726], ["Ga", 0.5032, 0.0021, 0.5729], ["Ga", 0.6697, 0.3315, 0.5721], ["Ga", 0.8339, 0.6673, 0.5717], ["Ga", 0.833, 0.1632, 0.5715], ["N", 0.1675, 0.6679, 0.5587], ["N", 0.3373, 0.0023, 0.5597], ["N", 0.17, 0.1655, 0.5599], ["N", 0.3347, 0.497, 0.5592], ["N", 0.5009, 0.8344, 0.5595], ["N", 0.5033, 0.3334, 0.5594], ["N", 0.6652, 0.6652, 0.5595], ["N", 0.8337, 0.9965, 0.5594], ["N", 0.6679, 0.1652, 0.5589], ["N", 0.8342, 0.4999, 0.5592], ["N", 0.001, 0.8332, 0.559], ["N", 0.0005, 0.3314, 0.5591], ["Ga", 0.1666, 0.667, 0.5191], ["Ga", 0.3342, 0.0006, 0.5197], ["Ga", 0.1673, 0.1663, 0.5198], ["Ga", 0.3337, 0.4993, 0.5194], ["Ga", 0.5006, 0.8341, 0.5196], ["Ga", 0.5003, 0.3333, 0.5197], ["Ga", 0.6662, 0.6664, 0.5196], ["Ga", 0.8334, 0.9993, 0.5196], ["Ga", 0.6666, 0.1664, 0.5193], ["Ga", 0.8332, 0.4999, 0.5194], ["Ga", 0.0001, 0.8335, 0.5194], ["Ga", 0.0001, 0.333, 0.5193], ["N", 0.0, 0.5, 0.5064], ["N", 0.1667, 0.8333, 0.5064], ["N", 0.0, 0.0, 0.5064], ["N", 0.1667, 0.3333, 0.5064], ["N", 0.3333, 0.6667, 0.5064], ["N", 0.3333, 0.1667, 0.5064], ["N", 0.5, 0.5, 0.5064], ["N", 0.6667, 0.8333, 0.5064], ["N", 0.5, 0.0, 0.5064], ["N", 0.6667, 0.3333, 0.5064], ["N", 0.8333, 0.6667, 0.5064], ["N", 0.8333, 0.1667, 0.5064], ["Ga", 0.0, 0.5, 0.4665], ["Ga", 0.1667, 0.8333, 0.4665], ["Ga", 0.0, 0.0, 0.4665], ["Ga", 0.1667, 0.3333, 0.4665], ["Ga", 0.3333, 0.6667, 0.4665], ["Ga", 0.3333, 0.1667, 0.4665], ["Ga", 0.5, 0.5, 0.4665], ["Ga", 0.6667, 0.8333, 0.4665], ["Ga", 0.5, 0.0, 0.4665], ["Ga", 0.6667, 0.3333, 0.4665], ["Ga", 0.8333, 0.6667, 0.4665], ["Ga", 0.8333, 0.1667, 0.4665], ["N", 0.1667, 0.6667, 0.4534], ["N", 0.3333, 1.0, 0.4534], ["N", 0.1667, 0.1667, 0.4534], ["N", 0.3333, 0.5, 0.4534], ["N", 0.5, 0.8333, 0.4534], ["N", 0.5, 0.3333, 0.4534], ["N", 0.6667, 0.6667, 0.4534], ["N", 0.8333, 1.0, 0.4534], ["N", 0.6667, 0.1667, 0.4534], ["N", 0.8333, 0.5, 0.4534], ["N", 0.0, 0.8333, 0.4534], ["N", 1.0, 0.3333, 0.4534], ["Ga", 0.1667, 0.6667, 0.4135], ["Ga", 0.3333, 1.0, 0.4135], ["Ga", 0.1667, 0.1667, 0.4135], ["Ga", 0.3333, 0.5, 0.4135], ["Ga", 0.5, 0.8333, 0.4135], ["Ga", 0.5, 0.3333, 0.4135], ["Ga", 0.6667, 0.6667, 0.4135], ["Ga", 0.8333, 1.0, 0.4135], ["Ga", 0.6667, 0.1667, 0.4135], ["Ga", 0.8333, 0.5, 0.4135], ["Ga", 0.0, 0.8333, 0.4135], ["Ga", 1.0, 0.3333, 0.4135], ["N", 0.0, 0.5, 0.4004], ["N", 0.1667, 0.8333, 0.4004], ["N", 0.0, 0.0, 0.4004], ["N", 0.1667, 0.3333, 0.4004], ["N", 0.3333, 0.6667, 0.4004], ["N", 0.3333, 0.1667, 0.4004], ["N", 0.5, 0.5, 0.4004], ["N", 0.6667, 0.8333, 0.4004], ["N", 0.5, 0.0, 0.4004], ["N", 0.6667, 0.3333, 0.4004], ["N", 0.8333, 0.6667, 0.4004], ["N", 0.8333, 0.1667, 0.4004], ["Ga", 0.0, 0.5, 0.3605], ["Ga", 0.1667, 0.8333, 0.3605], ["Ga", 0.0, 0.0, 0.3605], ["Ga", 0.1667, 0.3333, 0.3605], ["Ga", 0.3333, 0.6667, 0.3605], ["Ga", 0.3333, 0.1667, 0.3605], ["Ga", 0.5, 0.5, 0.3605], ["Ga", 0.6667, 0.8333, 0.3605], ["Ga", 0.5, 0.0, 0.3605], ["Ga", 0.6667, 0.3333, 0.3605], ["Ga", 0.8333, 0.6667, 0.3605], ["Ga", 0.8333, 0.1667, 0.3605], ["N", 0.1667, 0.6667, 0.3474], ["N", 0.3333, 1.0, 0.3474], ["N", 0.1667, 0.1667, 0.3474], ["N", 0.3333, 0.5, 0.3474], ["N", 0.5, 0.8333, 0.3474], ["N", 0.5, 0.3333, 0.3474], ["N", 0.6667, 0.6667, 0.3474], ["N", 0.8333, 1.0, 0.3474], ["N", 0.6667, 0.1667, 0.3474], ["N", 0.8333, 0.5, 0.3474], ["N", 0.0, 0.8333, 0.3474], ["N", 1.0, 0.3333, 0.3474], ["H", 0.3333, 1.0, 0.3266], ["H", 0.1667, 0.1667, 0.3266], ["H", 0.3333, 0.5, 0.3266], ["H", 0.5, 0.8333, 0.3266], ["H", 0.6667, 0.6667, 0.3266], ["H", 0.6667, 0.1667, 0.3266], ["H", 0.8333, 0.5, 0.3266], ["H", 0.0, 0.8333, 0.3266], ["H", 1.0, 0.3333, 0.3266], ["Ga", 0.0003, 0.5066, 0.001], ["Ga", 0.1693, 0.8353, 0.9999], ["Ga", 0.9998, 0.9997, 0.0002], ["Ga", 0.1645, 0.3386, 0.9995], ["Ga", 0.3324, 0.6643, 0.0012], ["Ga", 0.3302, 0.1647, 0.9987], ["Ga", 0.4977, 0.4952, 0.0007], ["Ga", 0.6647, 0.8278, 0.0009], ["Ga", 0.5009, 0.9963, 0.9984], ["Ga", 0.6663, 0.3303, 0.0014], ["Ga", 0.8312, 0.666, 0.0003], ["Ga", 0.8355, 0.1662, 0.9999], ["N", 0.1674, 0.6692, 0.0139], ["N", 0.3364, 0.0014, 0.0122], ["N", 0.1647, 0.1686, 0.0124], ["N", 0.3326, 0.4976, 0.0136], ["N", 0.5004, 0.8321, 0.0134], ["N", 0.4978, 0.3278, 0.0132], ["N", 0.6653, 0.6626, 0.0138], ["N", 0.8325, 0.9983, 0.0128], ["N", 0.6672, 0.1632, 0.0128], ["N", 0.8308, 0.5003, 0.0135], ["N", 0.9995, 0.8327, 0.0127], ["N", 0.9974, 0.3365, 0.013], ["Ga", 0.1669, 0.6673, 0.0533], ["Ga", 0.3344, 0.0007, 0.0523], ["Ga", 0.1669, 0.1673, 0.0525], ["Ga", 0.3332, 0.4994, 0.0531], ["Ga", 0.5002, 0.8337, 0.0529], ["Ga", 0.4993, 0.3322, 0.0529], ["Ga", 0.6665, 0.666, 0.0532], ["Ga", 0.8334, 0.9999, 0.0529], ["Ga", 0.6665, 0.1656, 0.0527], ["Ga", 0.8331, 0.5002, 0.0532], ["Ga", 0.0001, 0.8332, 0.0528], ["Ga", 0.9998, 0.3337, 0.0529], ["N", 0.0, 0.5, 0.0661], ["N", 0.1667, 0.8333, 0.0661], ["N", 0.0, 0.0, 0.0661], ["N", 0.1667, 0.3333, 0.0661], ["N", 0.3333, 0.6667, 0.0661], ["N", 0.3333, 0.1667, 0.0661], ["N", 0.5, 0.5, 0.0661], ["N", 0.6667, 0.8333, 0.0661], ["N", 0.5, 0.0, 0.0661], ["N", 0.6667, 0.3333, 0.0661], ["N", 0.8333, 0.6667, 0.0661], ["N", 0.8333, 0.1667, 0.0661], ["Ga", 0.0, 0.5, 0.106], ["Ga", 0.1667, 0.8333, 0.106], ["Ga", 0.0, 0.0, 0.106], ["Ga", 0.1667, 0.3333, 0.106], ["Ga", 0.3333, 0.6667, 0.106], ["Ga", 0.3333, 0.1667, 0.106], ["Ga", 0.5, 0.5, 0.106], ["Ga", 0.6667, 0.8333, 0.106], ["Ga", 0.5, 0.0, 0.106], ["Ga", 0.6667, 0.3333, 0.106], ["Ga", 0.8333, 0.6667, 0.106], ["Ga", 0.8333, 0.1667, 0.106], ["N", 0.1667, 0.6667, 0.119], ["N", 0.3333, 1.0, 0.119], ["N", 0.1667, 0.1667, 0.119], ["N", 0.3333, 0.5, 0.119], ["N", 0.5, 0.8333, 0.119], ["N", 0.5, 0.3333, 0.119], ["N", 0.6667, 0.6667, 0.119], ["N", 0.8333, 1.0, 0.119], ["N", 0.6667, 0.1667, 0.119], ["N", 0.8333, 0.5, 0.119], ["N", 0.0, 0.8333, 0.119], ["N", 1.0, 0.3333, 0.119], ["Ga", 0.1667, 0.6667, 0.159], ["Ga", 0.3333, 1.0, 0.159], ["Ga", 0.1667, 0.1667, 0.159], ["Ga", 0.3333, 0.5, 0.159], ["Ga", 0.5, 0.8333, 0.159], ["Ga", 0.5, 0.3333, 0.159], ["Ga", 0.6667, 0.6667, 0.159], ["Ga", 0.8333, 1.0, 0.159], ["Ga", 0.6667, 0.1667, 0.159], ["Ga", 0.8333, 0.5, 0.159], ["Ga", 0.0, 0.8333, 0.159], ["Ga", 1.0, 0.3333, 0.159], ["N", 0.0, 0.5, 0.172], ["N", 0.1667, 0.8333, 0.172], ["N", 0.0, 0.0, 0.172], ["N", 0.1667, 0.3333, 0.172], ["N", 0.3333, 0.6667, 0.172], ["N", 0.3333, 0.1667, 0.172], ["N", 0.5, 0.5, 0.172], ["N", 0.6667, 0.8333, 0.172], ["N", 0.5, 0.0, 0.172], ["N", 0.6667, 0.3333, 0.172], ["N", 0.8333, 0.6667, 0.172], ["N", 0.8333, 0.1667, 0.172], ["Ga", 0.0, 0.5, 0.212], ["Ga", 0.1667, 0.8333, 0.212], ["Ga", 0.0, 0.0, 0.212], ["Ga", 0.1667, 0.3333, 0.212], ["Ga", 0.3333, 0.6667, 0.212], ["Ga", 0.3333, 0.1667, 0.212], ["Ga", 0.5, 0.5, 0.212], ["Ga", 0.6667, 0.8333, 0.212], ["Ga", 0.5, 0.0, 0.212], ["Ga", 0.6667, 0.3333, 0.212], ["Ga", 0.8333, 0.6667, 0.212], ["Ga", 0.8333, 0.1667, 0.212], ["N", 0.1667, 0.6667, 0.225], ["N", 0.3333, 1.0, 0.225], ["N", 0.1667, 0.1667, 0.225], ["N", 0.3333, 0.5, 0.225], ["N", 0.5, 0.8333, 0.225], ["N", 0.5, 0.3333, 0.225], ["N", 0.6667, 0.6667, 0.225], ["N", 0.8333, 1.0, 0.225], ["N", 0.6667, 0.1667, 0.225], ["N", 0.8333, 0.5, 0.225], ["N", 0.0, 0.8333, 0.225], ["N", 1.0, 0.3333, 0.225], ["H", 0.3333, 1.0, 0.2458], ["H", 0.1667, 0.1667, 0.2458], ["H", 0.3333, 0.5, 0.2458], ["H", 0.5, 0.8333, 0.2458], ["H", 0.6667, 0.6667, 0.2458], ["H", 0.6667, 0.1667, 0.2458], ["H", 0.8333, 0.5, 0.2458], ["H", 0.0, 0.8333, 0.2458], ["H", 1.0, 0.3333, 0.2458], ["Zn", 0.4054, 0.5125, 0.8445], ["O", 0.5848, 0.5894, 0.863], ["O", 0.0049, 0.4999, 0.6089], ["O", 0.2711, 0.3393, 0.7179], ["Zn", 0.4713, 0.5361, 0.7749], ["Zn", 0.4183, 0.7714, 0.8825], ["O", 0.6775, 0.4928, 0.9229], ["O", 0.4006, 0.333, 0.6621], ["O", 0.8943, 0.4094, 0.9189], ["O", 0.3377, 0.6421, 0.8537], ["O", 0.7639, 0.657, 0.8193], ["O", 0.9511, 0.2251, 0.7128], ["Zn", 0.002, 0.829, 0.9469], ["O", 0.3178, 0.1743, 0.9611], ["O", 0.9977, 0.9964, 0.9615], ["Zn", 0.4838, 0.8225, 0.6261], ["O", 0.2554, 0.5071, 0.6603], ["O", 0.1424, 0.3417, 0.962], ["Zn", 0.5957, 0.859, 0.6785], ["O", 0.0173, 0.471, 0.8546], ["O", 0.8895, 0.6436, 0.8708], ["Zn", 0.8626, 0.3229, 0.7793], ["O", 0.7087, 0.8869, 0.7129], ["Zn", 0.3477, 0.9969, 0.7383], ["Zn", 0.9882, 0.9868, 0.895], ["O", 0.457, 0.3672, 0.7657], ["Zn", 0.3319, 0.9806, 0.6326], ["O", 0.6548, 0.8236, 0.6109], ["O", 0.1705, 0.8441, 0.9622], ["O", 0.9669, 0.1891, 0.8733], ["Ga", 0.7653, 0.5288, 0.7279], ["Zn", 0.408, 0.7237, 0.8019], ["O", 0.5069, 0.9192, 0.8138], ["O", 0.6168, 0.8898, 0.8686], ["Zn", 0.8539, 0.6741, 0.7853], ["O", 0.2181, 0.0272, 0.6589], ["Zn", 0.8924, 0.1797, 0.675], ["Zn", 0.6143, 0.3753, 0.7839], ["O", 0.074, 0.1845, 0.662], ["O", 0.2046, 0.801, 0.8554], ["O", 0.681, 0.3271, 0.9632], ["O", 0.0839, 0.1254, 0.7701], ["Zn", 0.9945, 0.3314, 0.6249], ["O", 0.0035, 0.0002, 0.6105], ["Ga", 0.6396, 0.6216, 0.9419], ["O", 0.5493, 0.1852, 0.6558], ["Zn", 0.3332, 0.4963, 0.6259], ["Ga", 0.8208, 0.4908, 0.9436], ["O", 0.0313, 0.8295, 0.802], ["O", 0.5755, 0.3752, 0.8224], ["Zn", 0.175, 0.1637, 0.6272], ["Zn", 0.7735, 0.0675, 0.8893], ["Ga", 0.6786, 0.1543, 0.6322], ["O", 0.0859, 0.871, 0.9096], ["Zn", 0.1466, 0.768, 0.7837], ["O", 0.1965, 0.6551, 0.804], ["O", 0.0304, 0.4182, 0.7604], ["Zn", 0.5882, 0.0455, 0.7797], ["Zn", 0.8918, 0.4787, 0.8837], ["O", 0.3332, 0.8013, 0.6522], ["Zn", 0.7311, 0.8599, 0.7772], ["Zn", 0.3736, 0.2233, 0.8303], ["O", 0.4359, 0.7491, 0.7005], ["O", 0.1241, 0.5946, 0.702], ["O", 0.6777, 0.238, 0.794], ["Zn", 0.1008, 0.1898, 0.7331], ["Ga", 0.0655, 0.0208, 0.6764], ["O", 0.5454, 0.6762, 0.9181], ["Zn", 0.2491, 0.0484, 0.922], ["Zn", 0.6692, 0.6613, 0.6286], ["O", 0.5286, 0.9919, 0.9611], ["O", 0.3541, 0.8013, 0.9159], ["O", 0.8019, 0.9469, 0.8154], ["Zn", 0.348, 0.9566, 0.8324], ["Zn", 0.5557, 0.5088, 0.6777], ["Zn", 0.3869, 0.1572, 0.679], ["O", 0.499, 0.4866, 0.6116], ["O", 0.8278, 0.1544, 0.6093], ["O", 0.3249, 0.6593, 0.9644], ["O", 0.443, 0.1644, 0.9162], ["Ga", 0.9454, 0.2846, 0.8453], ["O", 0.3232, 0.0704, 0.8054], ["Zn", 0.201, 0.7036, 0.9466], ["Zn", 0.4898, 0.7727, 0.9439], ["Zn", 0.1647, 0.6744, 0.6276], ["O", 0.4761, 0.1263, 0.8524], ["Zn", 0.9917, 0.8594, 0.737], ["Zn", 0.9995, 0.3646, 0.9455], ["O", 0.1621, 0.3275, 0.6103], ["Ga", 0.2795, 0.6614, 0.6803], ["Ga", 0.1728, 0.6286, 0.8424], ["Ga", 0.4233, 0.3281, 0.7293], ["O", 0.3532, 0.1798, 0.6118], ["Zn", 0.5044, 0.3208, 0.9439], ["O", 0.0065, 0.6647, 0.6501], ["O", 0.5084, 0.4824, 0.9638], ["Ga", 0.7049, 0.5367, 0.8487], ["O", 0.9984, 0.5314, 0.9632], ["Zn", 0.8301, 0.9773, 0.6298], ["O", 0.9059, 0.8848, 0.6593], ["O", 0.512, 0.0069, 0.6117], ["Zn", 0.7192, 0.3432, 0.6759], ["Zn", 0.7861, 0.7873, 0.6916], ["O", 0.67, 0.8072, 0.9633], ["Ga", 0.6403, 0.2474, 0.8331], ["O", 0.8286, 0.4273, 0.7077], ["O", 0.5878, 0.4754, 0.715], ["O", 0.7881, 0.5, 0.7642], ["O", 0.5314, 0.729, 0.7702], ["O", 0.8819, 0.6984, 0.7096], ["O", 0.8467, 0.3021, 0.6529], ["O", 0.7133, 0.0218, 0.6563], ["O", 0.8477, 0.1628, 0.9612], ["O", 0.8086, 0.9274, 0.9086], ["Ga", 0.5203, 0.3277, 0.6315], ["Zn", 0.9849, 0.631, 0.6877], ["O", 0.3286, 0.656, 0.6081], ["Zn", 0.2394, 0.3492, 0.6796], ["O", 0.1722, 0.8445, 0.6093], ["O", 0.8287, 0.6695, 0.6093], ["Zn", 0.8466, 0.5121, 0.6288], ["Zn", 0.5765, 0.2216, 0.8872], ["O", 0.1666, 0.8829, 0.753], ["Zn", 0.6608, 0.7488, 0.8865], ["O", 0.9946, 0.2952, 0.8094], ["Zn", 0.1588, 0.451, 0.7899], ["Zn", 0.8109, 0.0596, 0.7303], ["Zn", 0.9031, 0.846, 0.8293], ["O", 0.7488, 0.1611, 0.8424], ["O", 0.6803, 0.4707, 0.6527], ["O", 0.6687, 0.3181, 0.6099], ["O", 0.4077, 0.1623, 0.7176], ["O", 0.4781, 0.9485, 0.7498], ["O", 0.7127, 0.3753, 0.8639], ["O", 0.6528, 0.1164, 0.9077], ["Zn", 0.6906, 0.1712, 0.9458], ["Zn", 0.1566, 0.0175, 0.7854], ["O", 0.2902, 0.3134, 0.8481], ["O", 0.0278, 0.945, 0.8587], ["O", 0.8267, 0.7857, 0.7586], ["Ga", 0.6672, 0.9676, 0.8346], ["Zn", 0.1564, 0.1908, 0.9487], ["Zn", 0.9985, 0.8213, 0.6303], ["Zn", 0.8207, 0.9792, 0.9471], ["Zn", 0.9405, 0.1152, 0.7926], ["Ga", 0.0567, 0.8056, 0.8728], ["O", 0.6206, 0.6949, 0.665], ["O", 0.8311, 0.6638, 0.9609], ["O", 0.0498, 0.016, 0.7129], ["O", 0.1535, 0.1528, 0.91], ["Zn", 0.4567, 0.9951, 0.924], ["O", 0.7735, 0.063, 0.7681], ["Zn", 0.1629, 0.2344, 0.8753], ["Zn", 0.5176, 0.8088, 0.7351], ["Zn", 0.0039, 0.423, 0.7216], ["O", 0.346, 0.5209, 0.8039]]}, "structure_after_r2scan": {"lattice_angstrom": [[9.567, 5.524, 0.0], [-9.567, 5.524, 0.0], [0.0, 0.0, 49.011]], "sites_fractional": [["Ga", 0.0011, 0.5007, 0.5714], ["Ga", 0.1677, 0.836, 0.5718], ["Ga", 0.0006, 0.9991, 0.5727], ["Ga", 0.166, 0.3316, 0.5722], ["Ga", 0.3321, 0.6651, 0.5708], ["Ga", 0.3383, 0.1689, 0.5733], ["Ga", 0.5004, 0.4981, 0.5728], ["Ga", 0.6648, 0.8321, 0.5727], ["Ga", 0.5023, 0.0027, 0.5729], ["Ga", 0.6688, 0.332, 0.5722], ["Ga", 0.8327, 0.6676, 0.5718], ["Ga", 0.8323, 0.1637, 0.5717], ["N", 0.1667, 0.6682, 0.5587], ["N", 0.3365, 0.0026, 0.5597], ["N", 0.1694, 0.166, 0.5599], ["N", 0.3338, 0.4976, 0.5593], ["N", 0.5001, 0.835, 0.5595], ["N", 0.5028, 0.3341, 0.5595], ["N", 0.6643, 0.6658, 0.5594], ["N", 0.8331, 0.9973, 0.5594], ["N", 0.6674, 0.1659, 0.5589], ["N", 0.8335, 0.5004, 0.5593], ["N", 0.0, 0.8335, 0.559], ["N", 0.9999, 0.3319, 0.5592], ["Ga", 0.1665, 0.6671, 0.5192], ["Ga", 0.3342, 0.0007, 0.5198], ["Ga", 0.1673, 0.1664, 0.5199], ["Ga", 0.3336, 0.4993, 0.5195], ["Ga", 0.5005, 0.8342, 0.5196], ["Ga", 0.5002, 0.3334, 0.5197], ["Ga", 0.6661, 0.6665, 0.5196], ["Ga", 0.8334, 0.9994, 0.5196], ["Ga", 0.6665, 0.1664, 0.5194], ["Ga", 0.8332, 0.5001, 0.5195], ["Ga", 1.0, 0.8335, 0.5195], ["Ga", 0.0001, 0.3331, 0.5194], ["N", 0.0, 0.5, 0.5064], ["N", 0.1667, 0.8333, 0.5064], ["N", 0.0, 0.0, 0.5064], ["N", 0.1667, 0.3333, 0.5064], ["N", 0.3333, 0.6667, 0.5064], ["N", 0.3333, 0.1667, 0.5064], ["N", 0.5, 0.5, 0.5064], ["N", 0.6667, 0.8333, 0.5064], ["N", 0.5, 0.0, 0.5064], ["N", 0.6667, 0.3333, 0.5064], ["N", 0.8333, 0.6667, 0.5064], ["N", 0.8333, 0.1667, 0.5064], ["Ga", 0.0, 0.5, 0.4665], ["Ga", 0.1667, 0.8333, 0.4665], ["Ga", 0.0, 0.0, 0.4665], ["Ga", 0.1667, 0.3333, 0.4665], ["Ga", 0.3333, 0.6667, 0.4665], ["Ga", 0.3333, 0.1667, 0.4665], ["Ga", 0.5, 0.5, 0.4665], ["Ga", 0.6667, 0.8333, 0.4665], ["Ga", 0.5, 0.0, 0.4665], ["Ga", 0.6667, 0.3333, 0.4665], ["Ga", 0.8333, 0.6667, 0.4665], ["Ga", 0.8333, 0.1667, 0.4665], ["N", 0.1667, 0.6667, 0.4534], ["N", 0.3333, 1.0, 0.4534], ["N", 0.1667, 0.1667, 0.4534], ["N", 0.3333, 0.5, 0.4534], ["N", 0.5, 0.8333, 0.4534], ["N", 0.5, 0.3333, 0.4534], ["N", 0.6667, 0.6667, 0.4534], ["N", 0.8333, 1.0, 0.4534], ["N", 0.6667, 0.1667, 0.4534], ["N", 0.8333, 0.5, 0.4534], ["N", 0.0, 0.8333, 0.4534], ["N", 1.0, 0.3333, 0.4534], ["Ga", 0.1667, 0.6667, 0.4135], ["Ga", 0.3333, 1.0, 0.4135], ["Ga", 0.1667, 0.1667, 0.4135], ["Ga", 0.3333, 0.5, 0.4135], ["Ga", 0.5, 0.8333, 0.4135], ["Ga", 0.5, 0.3333, 0.4135], ["Ga", 0.6667, 0.6667, 0.4135], ["Ga", 0.8333, 1.0, 0.4135], ["Ga", 0.6667, 0.1667, 0.4135], ["Ga", 0.8333, 0.5, 0.4135], ["Ga", 0.0, 0.8333, 0.4135], ["Ga", 1.0, 0.3333, 0.4135], ["N", 0.0, 0.5, 0.4004], ["N", 0.1667, 0.8333, 0.4004], ["N", 0.0, 0.0, 0.4004], ["N", 0.1667, 0.3333, 0.4004], ["N", 0.3333, 0.6667, 0.4004], ["N", 0.3333, 0.1667, 0.4004], ["N", 0.5, 0.5, 0.4004], ["N", 0.6667, 0.8333, 0.4004], ["N", 0.5, 0.0, 0.4004], ["N", 0.6667, 0.3333, 0.4004], ["N", 0.8333, 0.6667, 0.4004], ["N", 0.8333, 0.1667, 0.4004], ["Ga", 0.0, 0.5, 0.3605], ["Ga", 0.1667, 0.8333, 0.3605], ["Ga", 0.0, 0.0, 0.3605], ["Ga", 0.1667, 0.3333, 0.3605], ["Ga", 0.3333, 0.6667, 0.3605], ["Ga", 0.3333, 0.1667, 0.3605], ["Ga", 0.5, 0.5, 0.3605], ["Ga", 0.6667, 0.8333, 0.3605], ["Ga", 0.5, 0.0, 0.3605], ["Ga", 0.6667, 0.3333, 0.3605], ["Ga", 0.8333, 0.6667, 0.3605], ["Ga", 0.8333, 0.1667, 0.3605], ["N", 0.1667, 0.6667, 0.3474], ["N", 0.3333, 1.0, 0.3474], ["N", 0.1667, 0.1667, 0.3474], ["N", 0.3333, 0.5, 0.3474], ["N", 0.5, 0.8333, 0.3474], ["N", 0.5, 0.3333, 0.3474], ["N", 0.6667, 0.6667, 0.3474], ["N", 0.8333, 1.0, 0.3474], ["N", 0.6667, 0.1667, 0.3474], ["N", 0.8333, 0.5, 0.3474], ["N", 0.0, 0.8333, 0.3474], ["N", 1.0, 0.3333, 0.3474], ["H", 0.3333, 1.0, 0.3266], ["H", 0.1667, 0.1667, 0.3266], ["H", 0.3333, 0.5, 0.3266], ["H", 0.5, 0.8333, 0.3266], ["H", 0.6667, 0.6667, 0.3266], ["H", 0.6667, 0.1667, 0.3266], ["H", 0.8333, 0.5, 0.3266], ["H", 0.0, 0.8333, 0.3266], ["H", 1.0, 0.3333, 0.3266], ["Ga", 0.0005, 0.5072, 0.001], ["Ga", 0.169, 0.8358, 0.9999], ["Ga", 0.0, 0.0006, 0.0001], ["Ga", 0.1645, 0.339, 0.9993], ["Ga", 0.3328, 0.6651, 0.0011], ["Ga", 0.3312, 0.1674, 0.9991], ["Ga", 0.4987, 0.497, 0.0008], ["Ga", 0.665, 0.8293, 0.0009], ["Ga", 0.5006, 0.9973, 0.9987], ["Ga", 0.6666, 0.3316, 0.0015], ["Ga", 0.8319, 0.6675, 0.9999], ["Ga", 0.8356, 0.1673, 1.0], ["N", 0.1678, 0.6698, 0.0139], ["N", 0.3361, 0.0024, 0.0123], ["N", 0.1645, 0.1694, 0.0126], ["N", 0.3328, 0.4982, 0.0135], ["N", 0.5006, 0.8329, 0.0134], ["N", 0.4993, 0.33, 0.0135], ["N", 0.6666, 0.6645, 0.0137], ["N", 0.833, 0.9996, 0.0129], ["N", 0.6674, 0.1643, 0.0129], ["N", 0.8314, 0.502, 0.0134], ["N", 0.9997, 0.8337, 0.0127], ["N", 0.9978, 0.3373, 0.013], ["Ga", 0.167, 0.6674, 0.0532], ["Ga", 0.3343, 0.0007, 0.0523], ["Ga", 0.1667, 0.1674, 0.0525], ["Ga", 0.3331, 0.4995, 0.053], ["Ga", 0.5001, 0.8337, 0.0529], ["Ga", 0.4995, 0.3325, 0.053], ["Ga", 0.6668, 0.6662, 0.0532], ["Ga", 0.8334, 0.0001, 0.0528], ["Ga", 0.6665, 0.1657, 0.0527], ["Ga", 0.8331, 0.5006, 0.0531], ["Ga", 1.0, 0.8333, 0.0527], ["Ga", 0.9999, 0.3338, 0.0528], ["N", 0.0, 0.5, 0.0661], ["N", 0.1667, 0.8333, 0.0661], ["N", 0.0, 0.0, 0.0661], ["N", 0.1667, 0.3333, 0.0661], ["N", 0.3333, 0.6667, 0.0661], ["N", 0.3333, 0.1667, 0.0661], ["N", 0.5, 0.5, 0.0661], ["N", 0.6667, 0.8333, 0.0661], ["N", 0.5, 0.0, 0.0661], ["N", 0.6667, 0.3333, 0.0661], ["N", 0.8333, 0.6667, 0.0661], ["N", 0.8333, 0.1667, 0.0661], ["Ga", 0.0, 0.5, 0.106], ["Ga", 0.1667, 0.8333, 0.106], ["Ga", 0.0, 0.0, 0.106], ["Ga", 0.1667, 0.3333, 0.106], ["Ga", 0.3333, 0.6667, 0.106], ["Ga", 0.3333, 0.1667, 0.106], ["Ga", 0.5, 0.5, 0.106], ["Ga", 0.6667, 0.8333, 0.106], ["Ga", 0.5, 0.0, 0.106], ["Ga", 0.6667, 0.3333, 0.106], ["Ga", 0.8333, 0.6667, 0.106], ["Ga", 0.8333, 0.1667, 0.106], ["N", 0.1667, 0.6667, 0.119], ["N", 0.3333, 1.0, 0.119], ["N", 0.1667, 0.1667, 0.119], ["N", 0.3333, 0.5, 0.119], ["N", 0.5, 0.8333, 0.119], ["N", 0.5, 0.3333, 0.119], ["N", 0.6667, 0.6667, 0.119], ["N", 0.8333, 1.0, 0.119], ["N", 0.6667, 0.1667, 0.119], ["N", 0.8333, 0.5, 0.119], ["N", 0.0, 0.8333, 0.119], ["N", 1.0, 0.3333, 0.119], ["Ga", 0.1667, 0.6667, 0.159], ["Ga", 0.3333, 1.0, 0.159], ["Ga", 0.1667, 0.1667, 0.159], ["Ga", 0.3333, 0.5, 0.159], ["Ga", 0.5, 0.8333, 0.159], ["Ga", 0.5, 0.3333, 0.159], ["Ga", 0.6667, 0.6667, 0.159], ["Ga", 0.8333, 1.0, 0.159], ["Ga", 0.6667, 0.1667, 0.159], ["Ga", 0.8333, 0.5, 0.159], ["Ga", 0.0, 0.8333, 0.159], ["Ga", 1.0, 0.3333, 0.159], ["N", 0.0, 0.5, 0.172], ["N", 0.1667, 0.8333, 0.172], ["N", 0.0, 0.0, 0.172], ["N", 0.1667, 0.3333, 0.172], ["N", 0.3333, 0.6667, 0.172], ["N", 0.3333, 0.1667, 0.172], ["N", 0.5, 0.5, 0.172], ["N", 0.6667, 0.8333, 0.172], ["N", 0.5, 0.0, 0.172], ["N", 0.6667, 0.3333, 0.172], ["N", 0.8333, 0.6667, 0.172], ["N", 0.8333, 0.1667, 0.172], ["Ga", 0.0, 0.5, 0.212], ["Ga", 0.1667, 0.8333, 0.212], ["Ga", 0.0, 0.0, 0.212], ["Ga", 0.1667, 0.3333, 0.212], ["Ga", 0.3333, 0.6667, 0.212], ["Ga", 0.3333, 0.1667, 0.212], ["Ga", 0.5, 0.5, 0.212], ["Ga", 0.6667, 0.8333, 0.212], ["Ga", 0.5, 0.0, 0.212], ["Ga", 0.6667, 0.3333, 0.212], ["Ga", 0.8333, 0.6667, 0.212], ["Ga", 0.8333, 0.1667, 0.212], ["N", 0.1667, 0.6667, 0.225], ["N", 0.3333, 1.0, 0.225], ["N", 0.1667, 0.1667, 0.225], ["N", 0.3333, 0.5, 0.225], ["N", 0.5, 0.8333, 0.225], ["N", 0.5, 0.3333, 0.225], ["N", 0.6667, 0.6667, 0.225], ["N", 0.8333, 1.0, 0.225], ["N", 0.6667, 0.1667, 0.225], ["N", 0.8333, 0.5, 0.225], ["N", 0.0, 0.8333, 0.225], ["N", 1.0, 0.3333, 0.225], ["H", 0.3333, 1.0, 0.2458], ["H", 0.1667, 0.1667, 0.2458], ["H", 0.3333, 0.5, 0.2458], ["H", 0.5, 0.8333, 0.2458], ["H", 0.6667, 0.6667, 0.2458], ["H", 0.6667, 0.1667, 0.2458], ["H", 0.8333, 0.5, 0.2458], ["H", 0.0, 0.8333, 0.2458], ["H", 1.0, 0.3333, 0.2458], ["Zn", 0.3991, 0.5202, 0.844], ["O", 0.5779, 0.5947, 0.8624], ["O", 0.0034, 0.5, 0.6091], ["O", 0.2649, 0.3432, 0.7173], ["Zn", 0.4558, 0.5357, 0.7744], ["Zn", 0.41, 0.7803, 0.8818], ["O", 0.6752, 0.4908, 0.923], ["O", 0.3946, 0.3357, 0.6615], ["O", 0.8944, 0.4117, 0.9186], ["O", 0.3265, 0.6444, 0.8543], ["O", 0.7611, 0.6571, 0.8195], ["O", 0.9457, 0.2302, 0.7126], ["Zn", 0.0064, 0.8353, 0.9462], ["O", 0.3222, 0.1825, 0.9619], ["O", 0.9981, 0.9983, 0.9615], ["Zn", 0.4817, 0.8246, 0.626], ["O", 0.2486, 0.5103, 0.6599], ["O", 0.1415, 0.3405, 0.9618], ["Zn", 0.5905, 0.863, 0.6783], ["O", 0.0084, 0.4757, 0.854], ["O", 0.879, 0.6452, 0.8716], ["Zn", 0.8521, 0.3501, 0.7779], ["O", 0.7034, 0.8915, 0.7123], ["Zn", 0.3376, 0.9992, 0.7377], ["Zn", 0.9784, 0.9975, 0.8932], ["O", 0.444, 0.3676, 0.7653], ["Zn", 0.3288, 0.9823, 0.6325], ["O", 0.6534, 0.8258, 0.6109], ["O", 0.1671, 0.8403, 0.9624], ["O", 0.9563, 0.195, 0.873], ["Ga", 0.759, 0.5323, 0.728], ["Zn", 0.3985, 0.7295, 0.8003], ["O", 0.4963, 0.9229, 0.8135], ["O", 0.6082, 0.8937, 0.8682], ["Zn", 0.847, 0.6748, 0.7852], ["O", 0.2114, 0.0315, 0.6584], ["Zn", 0.8864, 0.182, 0.675], ["Zn", 0.599, 0.3758, 0.784], ["O", 0.066, 0.1866, 0.6618], ["O", 0.1955, 0.8063, 0.8551], ["O", 0.6808, 0.329, 0.9634], ["O", 0.0687, 0.1271, 0.7695], ["Zn", 0.9934, 0.332, 0.6252], ["O", 0.0019, 0.001, 0.6105], ["Ga", 0.6431, 0.6245, 0.9418], ["O", 0.5444, 0.1872, 0.6558], ["Zn", 0.3312, 0.4979, 0.6261], ["Ga", 0.8201, 0.4908, 0.9435], ["O", 0.0222, 0.8359, 0.8013], ["O", 0.5645, 0.378, 0.8225], ["Zn", 0.1739, 0.164, 0.6273], ["Zn", 0.7628, 0.0704, 0.8889], ["Ga", 0.6756, 0.1567, 0.6321], ["O", 0.0806, 0.8786, 0.9082], ["Zn", 0.1408, 0.777, 0.7838], ["O", 0.1891, 0.663, 0.8039], ["O", 0.023, 0.4302, 0.7602], ["Zn", 0.5808, 0.0504, 0.7791], ["Zn", 0.8855, 0.4813, 0.8837], ["O", 0.33, 0.8059, 0.6518], ["Zn", 0.7212, 0.8599, 0.7762], ["Zn", 0.3631, 0.2279, 0.8305], ["O", 0.4298, 0.7532, 0.7001], ["O", 0.119, 0.5998, 0.7014], ["O", 0.6687, 0.2428, 0.7935], ["Zn", 0.0946, 0.1941, 0.7327], ["Ga", 0.058, 0.023, 0.6761], ["O", 0.5468, 0.6769, 0.9184], ["Zn", 0.2444, 0.0584, 0.9134], ["Zn", 0.667, 0.6633, 0.6288], ["O", 0.5266, 0.9933, 0.9614], ["O", 0.3516, 0.8052, 0.9162], ["O", 0.7902, 0.9488, 0.8146], ["Zn", 0.3392, 0.9609, 0.8318], ["Zn", 0.5499, 0.5108, 0.6774], ["Zn", 0.381, 0.1603, 0.6787], ["O", 0.4971, 0.4878, 0.6115], ["O", 0.8264, 0.1561, 0.6094], ["O", 0.3255, 0.6608, 0.9643], ["O", 0.4361, 0.1665, 0.9156], ["Ga", 0.9334, 0.2888, 0.8446], ["O", 0.3121, 0.0758, 0.8054], ["Zn", 0.1997, 0.7025, 0.9464], ["Zn", 0.4901, 0.7742, 0.9436], ["Zn", 0.1614, 0.6749, 0.6275], ["O", 0.4663, 0.129, 0.8524], ["Zn", 0.981, 0.8631, 0.7372], ["Zn", 0.9989, 0.3644, 0.9453], ["O", 0.1613, 0.3279, 0.6104], ["Ga", 0.2741, 0.6656, 0.6799], ["Ga", 0.1649, 0.634, 0.8421], ["Ga", 0.4165, 0.3311, 0.7288], ["O", 0.3526, 0.1806, 0.6116], ["Zn", 0.5017, 0.3235, 0.944], ["O", 0.0029, 0.6665, 0.6499], ["O", 0.5124, 0.4881, 0.9641], ["Ga", 0.6971, 0.5392, 0.8491], ["O", 0.9973, 0.5294, 0.9633], ["Zn", 0.8276, 0.9798, 0.6298], ["O", 0.8996, 0.8859, 0.6591], ["O", 0.5108, 0.0091, 0.6116], ["Zn", 0.7139, 0.3449, 0.6761], ["Zn", 0.779, 0.7888, 0.6916], ["O", 0.6706, 0.8107, 0.9634], ["Ga", 0.6292, 0.2497, 0.8327], ["O", 0.8219, 0.4299, 0.7078], ["O", 0.5816, 0.4772, 0.7147], ["O", 0.7791, 0.497, 0.7643], ["O", 0.5201, 0.7291, 0.7694], ["O", 0.8752, 0.7008, 0.7095], ["O", 0.842, 0.305, 0.6528], ["O", 0.7086, 0.025, 0.6562], ["O", 0.8467, 0.1646, 0.9613], ["O", 0.8017, 0.9336, 0.9083], ["Ga", 0.5177, 0.3298, 0.6313], ["Zn", 0.977, 0.6333, 0.6875], ["O", 0.3275, 0.6577, 0.6081], ["Zn", 0.232, 0.3517, 0.6791], ["O", 0.1698, 0.8453, 0.6092], ["O", 0.8259, 0.67, 0.6093], ["Zn", 0.8439, 0.5124, 0.6288], ["Zn", 0.5724, 0.2224, 0.8869], ["O", 0.1572, 0.8883, 0.7528], ["Zn", 0.6524, 0.7534, 0.8861], ["O", 0.9835, 0.3013, 0.8089], ["Zn", 0.1471, 0.4563, 0.79], ["Zn", 0.8059, 0.0644, 0.7298], ["Zn", 0.8924, 0.8513, 0.8281], ["O", 0.7378, 0.1632, 0.842], ["O", 0.676, 0.4725, 0.6527], ["O", 0.6672, 0.3201, 0.6099], ["O", 0.4021, 0.1658, 0.7172], ["O", 0.464, 0.9474, 0.7502], ["O", 0.7058, 0.3776, 0.8635], ["O", 0.6444, 0.1182, 0.9083], ["Zn", 0.689, 0.1722, 0.9461], ["Zn", 0.1473, 0.025, 0.7849], ["O", 0.2853, 0.3215, 0.8488], ["O", 0.0158, 0.9477, 0.8579], ["O", 0.8122, 0.7788, 0.758], ["Ga", 0.657, 0.9703, 0.8339], ["Zn", 0.1599, 0.1901, 0.9487], ["Zn", 0.9952, 0.8231, 0.6302], ["Zn", 0.8211, 0.9818, 0.947], ["Zn", 0.9251, 0.1238, 0.7914], ["Ga", 0.0446, 0.8083, 0.8718], ["O", 0.6142, 0.6968, 0.6648], ["O", 0.8329, 0.6667, 0.9604], ["O", 0.0435, 0.0194, 0.7126], ["O", 0.1448, 0.1615, 0.9091], ["Zn", 0.447, 0.9985, 0.9258], ["O", 0.7584, 0.0569, 0.7671], ["Zn", 0.1531, 0.2508, 0.8752], ["Zn", 0.5099, 0.8136, 0.7348], ["Zn", 0.9998, 0.4284, 0.7212], ["O", 0.335, 0.5254, 0.8037]]}, "definitions": "The barrier for holes is the channel's valence edge less the insulator's, and that for electrons is the insulator's conduction edge less the channel's. By our own rule, the glass's valence edge passes over one filled level for every 20 anions, which in oxides usually puts it 0.2 to 0.7 eV under the highest, and with nitrogen can put it further. Its conduction edge passes over up to as many empty levels that are spread over fewer than ten atoms.", "run_times": ["r²SCAN and HSE06 on the channel's crystal (4 atoms): 11 s on 16 vCPUs (Intel Xeon).", "melt, quench and vibrations of the glass with PET-MAD, 6 runs (147 atoms): 1,848 to 3,832 s each on 4 vCPUs (AMD EPYC, Intel Xeon).", "r²SCAN relaxation of the glass in the DFT code, 6 runs (147 atoms): 253 to 1,046 s each on 16 vCPUs (Intel Xeon).", "levels of the glass in the DFT code, once with HSE06 and twice with dielectric-dependent PBE0, 6 runs (147 atoms): 1,104 to 1,417 s each on 16 vCPUs (Intel Xeon).", "melt and quench of the insulator on the channel with PET-MAD, 10 runs (324 atoms): 1,195 to 1,860 s each on 16 vCPUs (AMD EPYC, Intel Xeon).", "r²SCAN relaxation of the stack in the DFT code, 10 runs (414 atoms): 522 to 1,761 s each on 16 vCPUs (Intel Xeon)."]}